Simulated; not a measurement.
{"formula": "Cs5P5Se12", "space_group": "P-4", "property": "relaxed structure and ground state", "method": {"name": "revPBE+D3", "program": "dft", "in_general": "The crystal is relaxed with density functional theory in a plane-wave PAW code, using revPBE+D3, with spin. That is revPBE, a GGA functional, with the D3(BJ) correction for dispersion forces. DFT starts from a learned potential's guess (PET-MAD or PET-OMat) where that lies near the starting structure, and from the starting structure too where the guess goes far. A few collinear magnetic orders are tried wherever a moment survives, and the relaxation keeps the starting symmetry unless such an order lowers it. All this is at 0 K, for perfectly ordered crystals, without zero-point energy, spin–orbit coupling or a Hubbard U."}, "values": {"volume_Å3_per_atom": 32.63, "density_g_per_cm3": 4.09, "formation_energy_eV_per_atom": -0.582, "band_gap_eV": 1.44, "least_direct_gap_eV": 1.56, "magnetic_order": "none"}, "structure": {"cell": {"a": 13.776, "c": 7.566}, "sites": [["Cs", "2e", 0, 0, 0.2485], ["Cs", "4h", 0.0325, 0.3225, 0.2534], ["Cs", "4h", 0.324, 0.3435, 0.7355], ["P", "2g", 0, 0.5, 0.7521], ["P", "4h", 0.1128, 0.7446, 0.7487], ["P", "4h", 0.2004, 0.6057, 0.7412], ["Se", "4h", 0.0375, 0.3146, 0.7486], ["Se", "4h", 0.1314, 0.5217, 0.9675], ["Se", "4h", 0.1514, 0.8219, 0.5067], ["Se", "4h", 0.1524, 0.8177, 0.9939], ["Se", "4h", 0.1534, 0.5285, 0.5023], ["Se", "4h", 0.3531, 0.6302, 0.7735]], "relaxed_in": "revPBE+D3", "starting_structure": "a measured one from the Crystallography Open Database", "before_relaxation": {"space_group": "P-4", "cell": {"a": 13.968, "c": 7.546}, "sites": [["Cs", "2e", 0, 0, 0.2477], ["Cs", "4h", 0.0355, 0.324, 0.2544], ["Cs", "4h", 0.3124, 0.3453, 0.7288], ["P", "2g", 0, 0.5, 0.754], ["P", "4h", 0.1125, 0.7436, 0.7463], ["P", "4h", 0.1994, 0.6076, 0.7322], ["Se", "4h", 0.0355, 0.3129, 0.7479], ["Se", "4h", 0.1275, 0.5222, 0.9526], ["Se", "4h", 0.1473, 0.822, 0.5089], ["Se", "4h", 0.1492, 0.8144, 0.991], ["Se", "4h", 0.1651, 0.5356, 0.4867], ["Se", "4h", 0.3466, 0.6302, 0.7868]]}}, "measured": ["Measured at 292 K: a = 13.968 Å and c = 7.546 Å (Chung et al., Chemical Communications, 2007; COD 7102351). The relaxed volume is 2.5% smaller. In the measured cell, the relaxed fractional coordinates put every atom within 0.23 Å of its measured place."], "notes_on_the_results": {"notes": ["Relaxed Cs₅P₅Se₁₂: space group P-4, 44 atoms in the primitive cell, 32.63 Å³ per atom, 4.09 g/cm³", "Neighbours: Cs1 has 8 Se at 3.71 to 3.80 Å, 2 Cs at 3.76 and 3.81 Å and 2 P at 3.85 Å [2 more Se at 4.36 Å]. Cs2 has 10 Se at 3.59 to 3.82 Å. Cs3 has 11 Se at 3.77 to 4.47 Å. P1 has 6 Se (2 at 2.45, 2 at 2.61 and 2 at 2.86 Å). P2 has 3 Se (2 at 2.18 and 1 at 2.23 Å), 1 P at 2.26 Å and 1 Cs at 3.85 Å. P3 has 3 Se (1 at 2.14, 1 at 2.19 and 1 at 2.27 Å) and 1 P at 2.26 Å. Se1 has 2 P at 2.23 and 2.61 Å (100° apart) and 3 Cs (1 at 3.75, 1 at 3.82 and 1 at 3.97 Å). Se2 has 2 P at 2.27 and 2.45 Å (83° apart) and 4 Cs at 3.75 to 4.26 Å. Se3 and Se4 have 1 P at 2.18 Å and 5 Cs at 3.59 to 3.86 Å. Se5 has 2 P at 2.19 and 2.86 Å (75° apart) and 4 Cs at 3.77 to 3.89 Å. Se6 has 1 P at 2.14 Å and 4 Cs (3 at 3.77 to 3.98 and 1 at 4.47 Å).", "Formation energy: −0.582 eV per atom, from bcc Cs (space group Im-3m), black P (space group Cmce; measured enthalpies usually start from red P or else from white P, which lies higher) and trigonal Se (space group P3_121).", "Magnetism: no moments survive from a start with parallel spins.", "Band gap (revPBE+D3): 1.44 eV, indirect, from Γ to M. The least direct gap is 1.56 eV, at M."]}, "run_times": {"this_calculation": ["The learned potential PET-MAD, first guess at the structure, which DFT may not use (44 atoms): 14 s on 4 vCPUs (AMD EPYC).", "revPBE+D3 single point (44 atoms, 8 k-points, spin-polarised): 6.5 min on 4 vCPUs (Intel Xeon).", "revPBE+D3 single point (44 atoms, 45 k-points): 34 s on 16 vCPUs (Intel Xeon).", "revPBE+D3 relaxation (44 atoms, 8 k-points, 10 steps): 59 s on 16 vCPUs (Intel Xeon).", "revPBE+D3 single point with band energies, 2 runs (44 atoms, 8 k-points): 83 s (bands at 45 k-points) and 1.8 min (bands at 28 k-points) on 16 vCPUs (AMD EPYC).", "s-dftd3, D3 dispersion energies at several volumes (44 atoms): 1 s on 4 vCPUs (AMD EPYC).", "Together these used 1.7 vCPU-hours."]}}